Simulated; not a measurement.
{"formula": "BaSr3Pd2O4F4", "space_group": "P4mm", "property": "dielectric response", "method": {"name": "PBEsol perturbation theory, at 0 K", "program": "dft", "known_error": "In our tests of PBEsol on magnetic insulators, nearly all with a U, the electronic permittivity was typically 17% above the measured one (17 crystals, whose mean errors ran from 5 to 40%), and the static one typically 15% off, mostly too high, and at worst by about 43% (19, many measured at room temperature)."}, "notes": ["HSE06, or a U, can also open a gap in a crystal that is really a metal, and an insulator's response then doesn't apply to it.", "The remaining notes are on the crystal's structure and ground state.", "Without a U, r²SCAN can turn an insulating oxide or halide with moments into a metal.", "r²SCAN can give a metal moments that are too large, or that the real one lacks, and can choose the wrong order."], "caution": "Some of these results are doubtful; see the notes after them.", "structure": {"cell": {"a": 4.071, "c": 13.107}, "sites": [["Ba", "1a", 0, 0, 0], ["Sr", "1a", 0, 0, 0.2789], ["Sr", "1b", 0.5, 0.5, 0.4983], ["Sr", "1b", 0.5, 0.5, 0.7647], ["Pd", "1a", 0, 0, 0.6264], ["Pd", "1b", 0.5, 0.5, 0.1349], ["O", "2c", 0.5, 0, 0.1524], ["O", "2c", 0.5, 0, 0.6334], ["F", "2c", 0.5, 0, 0.3903], ["F", "2c", 0.5, 0, 0.8739]], "relaxed_in": "r²SCAN", "starting_structure": "a calculated one from the Alexandria database"}, "values": {"static_permittivity": null, "electronic_permittivity": null, "ionic_permittivity": null, "refractive_index": null, "principal_refractive_indices": null, "birefringence": null, "reflectance_below_the_gap": null, "electronic_polarisability_Å3_per_formula_unit": null, "static_permittivity_tensor": null, "electronic_permittivity_tensor": null, "born_charges_e": null, "infrared_active_frequencies_cm-1": null, "permittivity_that_each_adds": null, "other_optical_frequencies_cm-1": null, "highest_polar_longitudinal_frequency_cm-1": null}, "ground_state": {"method": "r²SCAN", "program": "dft", "energy_above_hull_meV_per_atom": 63, "magnetic_order": "ferromagnetic", "kind_of_order_is_decided_in_this_method": false}, "notes_on_the_results": {"notes": ["No permittivity is given. In r²SCAN the gap is under 0.3 eV, so the crystal was relaxed again in PBEsol. These results are for that crystal, and the structure that is given is the one from which it began. The new cell is 2.2% smaller. In PBEsol the crystal has no gap, so it screens a steady field completely.", "The crystal has no gap in r²SCAN, and a separate run found one of 0.36 eV in HSE06.", "The remaining notes are on the crystal's structure and ground state.", "The magnetic order is undecided, since the lowest states are too close to rank with confidence."]}, "run_times": {"this_property": ["PBEsol single point, 4 runs (14 atoms): from 18 s (50 k-points, spin-polarised) to 63 s (432 k-points, spin-polarised) on 4 vCPUs (Intel Xeon), summing to 2.9 min.", "PBEsol relaxation, 2 runs (14 atoms, 243 k-points, spin-polarised): 17 s (8 steps) and 43 s (7 steps) on 16 vCPUs (Intel Xeon).", "PBEsol single point with band energies (14 atoms, 196 k-points, bands at 123 k-points): 14 s on 16 vCPUs (Intel Xeon).", "Together these used 31 vCPU-minutes."]}}